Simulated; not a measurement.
{"series": "Permittivity and gap: a (hkl) superlattice of anatase TiO₂ and GeO₂, with 3 and 1 planes of cations in turn, stress-free", "what_changes": "the layers' plane", "about": "These values are gathered from the members' own records, and the series may have further members that aren't given here. A pair of members is compared in the methods that have both. The methods disagree on it if two put it in opposite orders, each by more than any stated margin, and it's otherwise too close to tell if one is within that margin. Signs are counted likewise. A percentage is null where the mean size is within the margin. Agreement between methods doesn't show that they're right.", "quantities": [{"quantity": "1000 over the static permittivity normal to the layers", "methods_and_checks": ["DFT in VASP at 0 K, in small ordered cells, from structures that the learned potential PET-MAD proposed. Each functional has its own relaxations. A ferroelectric cell's permittivity is that of one frozen domain. So a dopant or strain that makes it more polar can lower it here, and yet raise it at room temperature, by bringing the Curie point nearer. No such permittivity has a check against measurements. Of the checks against measurements that bear on such cells, r²SCAN+rVV10 passed 1 and missed 2, as the members' records say. None was of a superlattice."], "members": [{"member": "(001)", "r²SCAN+rVV10": 57.0, "PBEsol": 54.9, "LDA": 57.5}, {"member": "(100)", "r²SCAN+rVV10": 31.3, "PBEsol": 29.1, "LDA": 32.5}], "agreement": {"margin": 0.6, "all methods": {"on_each_member's_sign": {"agree": 2, "disagree": 0}, "on_each_pair's_order": {"agree": 1, "disagree": 0}}, "PBEsol against r²SCAN+rVV10": {"on_each_member's_sign": {"agree": 2, "disagree": 0}, "on_each_pair's_order": {"agree": 1, "disagree": 0}, "mean_difference": -2.15, "mean_absolute_difference_as_percent_of_the_mean_size": 4.9, "mean_absolute_difference_in_changes_between_members_as_percent_of_their_mean_size": 0.4}, "LDA against r²SCAN+rVV10": {"on_each_member's_sign": {"agree": 2, "disagree": 0}, "on_each_pair's_order": {"agree": 1, "disagree": 0}, "mean_difference": 0.85, "mean_absolute_difference_as_percent_of_the_mean_size": 1.9, "mean_absolute_difference_in_changes_between_members_as_percent_of_their_mean_size": 2.7}}}, {"quantity": "1000 over the mean static permittivity", "methods_and_checks": ["DFT in VASP at 0 K, in small ordered cells, from structures that the learned potential PET-MAD proposed. Each functional has its own relaxations. A ferroelectric cell's permittivity is that of one frozen domain. So a dopant or strain that makes it more polar can lower it here, and yet raise it at room temperature, by bringing the Curie point nearer. No such permittivity has a check against measurements. Of the checks against measurements that bear on such cells, r²SCAN+rVV10 passed 1 and missed 2, as the members' records say. None was of a superlattice."], "members": [{"member": "(001)", "r²SCAN+rVV10": 35.6, "PBEsol": 33.9, "LDA": 37.8}, {"member": "(100)", "r²SCAN+rVV10": 32.5, "PBEsol": 30.4, "LDA": 34.1}], "agreement": {"margin": 0.5, "all methods": {"on_each_member's_sign": {"agree": 2, "disagree": 0}, "on_each_pair's_order": {"agree": 1, "disagree": 0}}, "PBEsol against r²SCAN+rVV10": {"on_each_member's_sign": {"agree": 2, "disagree": 0}, "on_each_pair's_order": {"agree": 1, "disagree": 0}, "mean_difference": -1.9, "mean_absolute_difference_as_percent_of_the_mean_size": 5.6, "mean_absolute_difference_in_changes_between_members_as_percent_of_their_mean_size": 12.9}, "LDA against r²SCAN+rVV10": {"on_each_member's_sign": {"agree": 2, "disagree": 0}, "on_each_pair's_order": {"agree": 1, "disagree": 0}, "mean_difference": 1.9, "mean_absolute_difference_as_percent_of_the_mean_size": 5.6, "mean_absolute_difference_in_changes_between_members_as_percent_of_their_mean_size": 19.4}}}, {"quantity": "the permittivity between fields of ±1 MV/cm normal to the layers", "methods_and_checks": ["DFT in VASP at 0 K, in small ordered cells, from structures that the learned potential PET-MAD proposed. Each functional has its own relaxations. Of the checks against measurements that bear on such cells, r²SCAN+rVV10 passed none and missed 1, as the members' records say. None was of a superlattice."], "members": [{"member": "(001)", "r²SCAN+rVV10": 17.7, "PBEsol": 18.2, "LDA": 17.4}, {"member": "(100)", "r²SCAN+rVV10": 31.9, "PBEsol": 34.4, "LDA": 30.7}], "agreement": {"margin": 0.9, "all methods": {"on_each_member's_sign": {"agree": 2, "disagree": 0}, "on_each_pair's_order": {"agree": 1, "disagree": 0}}, "PBEsol against r²SCAN+rVV10": {"on_each_member's_sign": {"agree": 2, "disagree": 0}, "on_each_pair's_order": {"agree": 1, "disagree": 0}, "mean_difference": 1.5, "mean_absolute_difference_as_percent_of_the_mean_size": 6.0, "mean_absolute_difference_in_changes_between_members_as_percent_of_their_mean_size": 14.1}, "LDA against r²SCAN+rVV10": {"on_each_member's_sign": {"agree": 2, "disagree": 0}, "on_each_pair's_order": {"agree": 1, "disagree": 0}, "mean_difference": -0.75, "mean_absolute_difference_as_percent_of_the_mean_size": 3.0, "mean_absolute_difference_in_changes_between_members_as_percent_of_their_mean_size": 6.3}}}, {"quantity": "the gap, in eV", "methods_and_checks": ["DFT in VASP at 0 K, in small ordered cells, from structures that the learned potential PET-MAD proposed. Each functional has its own relaxations, but for the hybrids and any G₀W₀, which are on the r²SCAN+rVV10 structures. Of the checks against measurements that bear on such cells, HSE06 passed 1 and missed none, as the members' records say. None was of a superlattice."], "members": [{"member": "(001)", "r²SCAN+rVV10": 2.4, "PBEsol": 2.04, "LDA": 2.0, "HSE06": 3.61, "dielectric-dependent hybrid": 3.55}, {"member": "(100)", "r²SCAN+rVV10": 2.53, "PBEsol": 2.15, "LDA": 2.12, "HSE06": 3.75, "dielectric-dependent hybrid": 3.69}], "agreement": {"margin": 0.02, "all methods": {"on_each_member's_sign": {"agree": 2, "disagree": 0}, "on_each_pair's_order": {"agree": 1, "disagree": 0}}, "PBEsol against r²SCAN+rVV10": {"on_each_member's_sign": {"agree": 2, "disagree": 0}, "on_each_pair's_order": {"agree": 1, "disagree": 0}, "mean_difference": -0.37, "mean_absolute_difference_as_percent_of_the_mean_size": 15.0, "mean_absolute_difference_in_changes_between_members_as_percent_of_their_mean_size": 15.4}, "LDA against r²SCAN+rVV10": {"on_each_member's_sign": {"agree": 2, "disagree": 0}, "on_each_pair's_order": {"agree": 1, "disagree": 0}, "mean_difference": -0.405, "mean_absolute_difference_as_percent_of_the_mean_size": 16.4, "mean_absolute_difference_in_changes_between_members_as_percent_of_their_mean_size": 7.7}, "HSE06 against r²SCAN+rVV10": {"on_each_member's_sign": {"agree": 2, "disagree": 0}, "on_each_pair's_order": {"agree": 1, "disagree": 0}, "mean_difference": 1.22, "mean_absolute_difference_as_percent_of_the_mean_size": 49.3, "mean_absolute_difference_in_changes_between_members_as_percent_of_their_mean_size": 7.7}, "dielectric-dependent hybrid against r²SCAN+rVV10": {"on_each_member's_sign": {"agree": 2, "disagree": 0}, "on_each_pair's_order": {"agree": 1, "disagree": 0}, "mean_difference": 1.16, "mean_absolute_difference_as_percent_of_the_mean_size": 46.9, "mean_absolute_difference_in_changes_between_members_as_percent_of_their_mean_size": 7.7}}}]}